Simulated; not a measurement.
{"formula": "K4La3YTe8", "space_group": "R-3m", "property": "orbital make-up of the electronic states", "method": {"name": "r²SCAN+rVV10, with Löwdin's projections of the states", "program": "our DFT code", "known_error": "In our tests on 61 crystals, our DFT code and VASP agreed within 0.05 eV on a centre and 1 point on a share nine times in ten, but another choice of orbitals often changes a share by 10 to 60% of itself, and typically moves a centre by 0.1 eV, or by 0.3 for an early metal's d and 0.7 for a metal's p."}, "notes": ["Our DFT code projects the states on free atoms' orbitals, made orthogonal by Löwdin's method, and our own script averages over energy, so counts and shares are approximate.", "A shell's centre is the mean energy of the middle 80% of its filled states, over all its element's atoms, and its marks are the means around their 10% and 90% points. Its count includes its share of the bonds, so a formally empty shell has one too.", "Energies are from the valence-band top, and states are counted down to −12 eV, or −17 for K 3p, La 5d, Y 4d, Te 5s and Te 5p. A shell may have gaps between its marks, so its centre is a mean and needn't be a level. Weight in a distant band can pull a mark far out, and the centre too.", "The shares of the highest filled and the lowest empty state are means over any states that are degenerate with them. Those within 0.3 eV can differ, since a flatter band nearby can outweigh that state.", "The rest of the states lies in shells that aren't named, such as most elements' outer s, or in no orbital, as between the atoms. Most metals' empty p shells aren't projected on, so their neighbours' counts and shares take in part of that weight.", "The d shells of La and Y are wide enough to take in part of the neighbours' states, so their weight in the filled states can be too high.", "The f shell of La is empty in the free atom, so its count is mixed in from other states, and its weight in the filled states depends much on the projection.", "r²SCAN puts the empty f levels of La too low, so their share of the lowest empty states can be too high.", "These states are calculated without spin–orbit coupling, which would split Te 5p.", "The remaining notes are on the crystal's structure and ground state.", "The gap in r²SCAN+rVV10 is typically 20 to 30% too narrow, by our tests.", "With spin–orbit coupling a gap in r²SCAN+rVV10 is usually too narrow, so it needn't be nearer the real one than the gap without."], "values": {"filled_shells": {"K 3p": {"electrons_per_atom": 6.0, "centre_eV": -13.44, "lower_mark_eV": -13.7, "upper_mark_eV": -13.3}, "La 5d": {"electrons_per_atom": 1.8, "centre_eV": null, "lower_mark_eV": null, "upper_mark_eV": -1.0}, "La 4f": {"electrons_per_atom": 0.2, "centre_eV": -0.76, "lower_mark_eV": -2.8, "upper_mark_eV": -0.3}, "Y 4d": {"electrons_per_atom": 1.8, "centre_eV": null, "lower_mark_eV": null, "upper_mark_eV": -1.0}, "Te 5s": {"electrons_per_atom": 1.7, "centre_eV": -9.72, "lower_mark_eV": -10.0, "upper_mark_eV": -9.6}, "Te 5p": {"electrons_per_atom": 4.8, "centre_eV": -1.32, "lower_mark_eV": -2.3, "upper_mark_eV": -0.5}}, "shares_within_0.3_eV_of_the_valence_band_top_percent": {"Te 5p": 90, "La 4f": 5, "La 5d": 2, "Y 4d": 1, "the rest": 2}, "shares_within_0.3_eV_of_the_conduction_band_bottom_percent": {"La 5d": 58, "Y 4d": 18, "Te 5p": 7, "La 4f": 3, "the rest": 13}, "shares_of_the_highest_filled_state_percent": {"Te 5p": 91, "La 4f": 7, "the rest": 1}, "shares_of_the_lowest_empty_state_percent": {"La 5d": 59, "Y 4d": 22, "Te 5p": 7, "the rest": 13}}, "structure": {"cell": {"a": 9.261, "c": 24.262}, "sites": [["K", "3a", 0, 0, 0], ["K", "9e", 0.5, 0, 0], ["La", "9d", 0.5, 0, 0.5], ["Y", "3b", 0, 0, 0.5], ["Te", "6c", 0, 0, 0.2408], ["Te", "18h", 0.1616, 0.8384, 0.5723]], "relaxed_in": "r²SCAN+rVV10", "starting_structure": "a calculated one from the Alexandria database"}, "ground_state": {"method": "r²SCAN+rVV10", "program": "our DFT code", "energy_above_hull_meV_per_atom": 5, "magnetic_order": "none"}, "notes_on_the_results": {"notes": ["Part of La 5d lies far down, among the s bands, which pull its lower mark down to −8.3 eV, and can pull its centre too, which comes out at −2.11 eV, so neither is given as a value.", "Part of Y 4d lies far down, among the s bands, which pull its lower mark down to −8.0 eV, and can pull its centre too, which comes out at −2.01 eV, so neither is given as a value.", "The highest energy at which K 3p holds most of the states is −13.33 eV, and the next band begins 3.00 eV above that."]}, "run_times": {"this_property": ["Our DFT code, r²SCAN+rVV10 single point with density of states (16 atoms, 4×4×4 k-mesh, 8×8×8 k-mesh for the density of states): 62 s on 16 vCPUs (Intel Xeon)."]}}